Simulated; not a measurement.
{"formula": "K5Pu3O12", "space_group": "P-62m", "property": "magnetic ground state among collinear orders", "method": {"name": "r²SCAN", "program": "dft", "known_error": "On compounds of Ce, Yb and the actinides in our tests, it told rightly whether a magnet has a net moment or is an antiferromagnet in 29 of 41, and gave moments to 30 of 43 that have no magnetic order."}, "notes": ["The moments are spins alone, and a site's is that within a sphere whose radius is about 0.4 of its atom's shortest bond.", "A label such as O1 counts that element's sites, in the structure's order.", "The values with spin–orbit coupling rest on a further run, with no atom moved and the spins started along c. All the others leave it out. A small change in an actinide's spin doesn't show that the coupling matters little.", "The polarisation is averaged over about 0.1 eV.", "A partly filled 5f shell has several states in r²SCAN, and a calculation can end in one that is up to 0.1 eV per atom above the lowest, with another gap and another ranking of the magnetic orders.", "The moments on plutonium are the spins alone, without the orbital moment, which opposes the spin and is usually as large or larger. The real moments on plutonium, and their order, may be quite different, or they may vanish.", "r²SCAN can give a metal moments that are too large, or that the real one lacks, and can choose the wrong order."], "caution": "Some of these results are doubtful; see the notes after them.", "structure": {"cell": {"a": 10.675, "c": 3.452}, "sites": [["K", "2c", "1/3", "2/3", 0], ["K", "3f", 0.2831, 0, 0], ["Pu", "3g", 0.6597, 0, 0.5], ["O", "3f", 0.5367, 0, 0], ["O", "3f", 0.7817, 0, 0], ["O", "6k", 0.2007, 0.7643, 0.5]], "relaxed_in": "r²SCAN", "starting_structure": "a calculated one from the Alexandria database"}, "values": {"magnetic_order": "ferromagnetic", "kind_of_order_is_decided_in_this_method": false, "net_moment_μB_per_formula_unit": 5.0, "magnetisation_T": 0.17, "site_moments_μB": {"Pu": 1.64, "O1": -0.13, "O2": -0.12, "O3": -0.1}, "spin_polarisation_at_fermi_level_percent": 100, "whole_band_gap_of_the_insulating_spin_eV": 2.05, "with_spin_orbit": {"sizes_of_spin_moments_μB": {"Pu": 1.49}, "net_spin_moment_μB_per_formula_unit": 4.61}, "without_it_on_the_same_k_points": {"sizes_of_spin_moments_μB": {"Pu": 1.65}, "net_spin_moment_μB_per_formula_unit": 5.0}, "list_of_orders": [{"order": "parallel spins", "energy_meV_per_magnetic_atom": 0}, {"order": "spins opposed in none of the Pu–Pu pairs at 3.45 Å, 1/3 at 6.10 Å and 2/3 at 6.29 Å", "energy_meV_per_magnetic_atom": 0.1}, {"order": "spins opposed in none of the Pu–Pu pairs at 3.45 Å, 2/3 at 6.10 Å and 2/3 at 6.29 Å", "energy_meV_per_magnetic_atom": 0.1}, {"order": "spins opposed in none of the Pu–Pu pairs at 3.45 Å, 2/3 at 6.10 Å and none at 6.29 Å", "energy_meV_per_magnetic_atom": 0.1}, {"order": "spins opposed in all of the Pu–Pu pairs at 3.45 Å, 1/3 at 6.10 Å and 2/3 at 6.29 Å", "energy_meV_per_magnetic_atom": 124}]}, "ground_state": {"method": "r²SCAN", "program": "dft", "energy_above_hull_meV_per_atom": 0}, "notes_on_the_results": {"notes": ["By their coarse meshes of k-points, the list's energies can be several meV off.", "The magnetic order is undecided, since the lowest states are too close to rank with confidence. One of them has opposed spins and no net moment, and the values are for another.", "This is the lowest state found from ten collinear starts. The list's distances and energies, per Pu, are from rougher runs with fewer k-points, on the structure relaxed from parallel spins. With the full k-points, and relaxed only where that promised a gain, the best other state lies 0.1 meV per Pu higher. The best other state turns over less often than the simplest orders do, as with two layers up and two down, or unevenly, as with one spin in four. Against parallel spins, the lowest of the simplest lies at +152 meV per Pu with the full k-points. The list leaves out further states, from +105 up.", "It is a half-metal, with its gap in the minority spin. r²SCAN puts the filled 5f levels of plutonium too high and the empty ones too low, which can close a gap, and then makes its magnetic order and spin polarisation unreliable. Such salts are usually insulators, so the real crystal may well have a gap."]}}